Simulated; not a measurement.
{"formula": "Sc4MgAgGa2", "space_group": "R-3m", "property": "orbital make-up of the electronic states", "method": {"name": "r²SCAN, with Löwdin's projections of the states", "program": "our DFT code", "known_error": "In our tests on 61 crystals, our DFT code and VASP agreed within 0.05 eV on a centre and 1 point on a share nine times in ten, but another choice of orbitals often changes a share by 10 to 60% of itself, and typically moves a centre by 0.1 eV, or by 0.3 for an early metal's d and 0.7 for a metal's p."}, "notes": ["Our DFT code projects the states on free atoms' orbitals, made orthogonal by Löwdin's method, and our own script averages over energy, so counts and shares are approximate.", "A shell's centre is the mean energy of the middle 80% of its filled states, over all its element's atoms, and its marks are the means around their 10% and 90% points. Its count includes its share of the bonds, so a formally empty shell has one too.", "Energies are from the Fermi level, and states are counted down to −12 eV, or −17 for Sc 3d, Ga 4s and Ga 4p. A shell may have gaps between its marks, so its centre is a mean and needn't be a level. Weight in a distant band can pull a mark far out, and the centre too.", "Densities of states are of both spins, and are converged to about 5%, except beside narrow peaks and in dips. Those at the Fermi level are averaged over about 0.1 eV, so beside a steep edge they take in its tail.", "The rest of the states lies in shells that aren't named, such as most elements' outer s, or in no orbital, as between the atoms. Most metals' empty p shells aren't projected on, so their neighbours' counts and shares take in part of that weight.", "The d shell of Sc is wide enough to take in part of the neighbours' states, so its weight in the filled states and at the Fermi level can be too high."], "structure": {"cell": {"a": 4.816, "c": 23.671}, "sites": [["Sc", "6c", 0, 0, 0.1288], ["Sc", "6c", 0, 0, 0.3795], ["Mg", "3a", 0, 0, 0], ["Ag", "3b", 0, 0, 0.5], ["Ga", "6c", 0, 0, 0.2552]], "relaxed_in": "r²SCAN", "starting_structure": "a calculated one from the Alexandria database"}, "values": {"filled_shells": {"Sc 3d": {"electrons_per_atom": 1.9, "centre_eV": -1.68, "lower_mark_eV": -4.9, "upper_mark_eV": -0.2}, "Ag 4d": {"electrons_per_atom": 9.7, "centre_eV": -5.55, "lower_mark_eV": -5.8, "upper_mark_eV": -5.1}, "Ga 4s": {"electrons_per_atom": 1.3, "centre_eV": -6.64, "lower_mark_eV": -7.7, "upper_mark_eV": -3.8}, "Ga 4p": {"electrons_per_atom": 3.0, "centre_eV": -2.29, "lower_mark_eV": -4.5, "upper_mark_eV": -1.0}}, "states_at_the_fermi_level_per_eV_per_atom": 0.73, "mean_states_per_eV_per_atom_in_ranges_from_the_fermi_level": {"−1.5 to 0 eV": 0.55, "−0.3 to 0 eV": 0.53, "0 to 0.3 eV": 0.96, "0 to 1.5 eV": 1.08}, "shares_at_the_fermi_level_percent": {"Sc 3d": 83, "Ga 4p": 2, "Ag 4d": 2, "the rest": 12}, "states_at_the_fermi_level_per_eV_per_atom_of_its_element": {"Sc 3d": 1.22, "Ag 4d": 0.12, "Ga 4s": 0.012, "Ga 4p": 0.07}}, "ground_state": {"method": "r²SCAN", "program": "our DFT code", "energy_above_hull_meV_per_atom": 34, "magnetic_order": "none"}, "notes_on_the_results": {"notes": ["Within 1.5 eV of the Fermi level the density of states, per eV and atom and averaged over about 0.1 eV, is highest (1.70) at the upper end of that range. Within 1.5 eV of the Fermi level it is lowest (0.40) at −0.30 eV."]}, "run_times": {"this_property": ["Our DFT code, r²SCAN single point with density of states (8 atoms, 9×9×9 k-mesh, 16×16×16 k-mesh for the density of states): 23 s on 16 vCPUs (AMD EPYC)."]}}